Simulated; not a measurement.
{"formula": "AlAsO4", "space_group": "P3_121", "property": "point defect", "of": {"defect": "Mo on As's site"}, "method": {"name": "HSE06 supercell at one k-point, with the atoms held where r²SCAN left them after a search in PBEsol, and corrected for its size", "program": "VASP 6.6.1, with our DFT code for the band gap and the permittivities, and pydefect 0.10.1 for the correction", "known_error": "Twenty donors' levels were 0.13 eV from measured ones on average, but the eight deeper than 0.1 eV were 0.3 off and the worst 1.2."}, "notes": ["Charges from +1 to −1 were calculated, in a supercell of 72 atoms whose images lie 10.1 Å apart. There, at one k-point, VASP relaxed nine defect structures with PBEsol, and then, with r²SCAN, the best at each charge that the defect held. A relaxation stops, often at its first step in the second functional, once it is predicted to gain under 4 meV more in the first or 8 meV in the second, and that gain is counted. One that runs out of steps may have up to 50 meV left. The size correction (after Kumagai and Oba) uses a static permittivity of 4.9 to 5.0 by axis.", "Where Mo has a partly filled d or f shell, its levels are less sure, since its structures and spins are r²SCAN's, and a hybrid too can misplace such a shell.", "Only the nearest neighbours are listed, so longer bonds may be left out.", "The remaining notes are on the crystal's structure and ground state.", "The gap in r²SCAN is typically 20 to 30% too narrow, by our tests."], "caution": "Some of these results are doubtful; see the notes after them.", "values": {"host_band_gap_eV": 6.28, "stable_charges": [1, 0], "transition_levels": [{"charges": "+1/0", "above_valence_band_eV": 4.17, "below_conduction_band_eV": 2.12}]}, "structure": {"cell": {"a": 5.035, "c": 11.265}, "sites": [["Al", "3a", 0.4576, 0, "1/3"], ["As", "3b", 0.4557, 0, "5/6"], ["O", "6c", 0.1087, 0.7019, 0.2809], ["O", "6c", 0.1178, 0.7138, 0.7866]], "relaxed_in": "r²SCAN", "starting_structure": "a measured one from the Crystallography Open Database"}, "ground_state": {"method": "r²SCAN", "program": "our DFT code", "energy_above_hull_meV_per_atom": 0, "magnetic_order": "none"}, "notes_on_the_results": {"notes": ["VASP then ran HSE06 on three of the defect's structures and on the perfect cell, with the atoms held. Those are the states that were stable in r²SCAN or might become so, and the hybrid hasn't tested any other charge. The valence-band top is the perfect cell's highest level, moved by r²SCAN's step from its k-point to the true top, and the gap of 6.3 eV is HSE06's by our DFT code.", "As the Fermi level rises through the gap, the defect's charge goes from +1 to 0. (+1/0) lies 4.17 eV above the valence-band top and 2.12 eV below the conduction-band bottom. No negative state was found to be stable in the gap (though the crossing (0/−1) lies only 0.11 eV inside the conduction band).", "Counting from the valence-band top, the study from r²SCAN's energies, in the same gap, has (+1/0) at 4.33 eV.", "At a charge of +1, it has 4 O at 1.77 Å, where As had 4 O at 1.67 Å. At a charge of 0, with one unpaired electron and 85% of the atoms' spin on one Mo, it has 4 O at 1.83 Å, where As had 4 O at 1.67 Å.", "At a charge of +1, HSE06 leaves a force of 0.9 eV/Å, net of any in the perfect cell, on an atom, so that state might gain up to some tenths of an eV by relaxing.", "HSE06 often makes so wide a gap too narrow, by a few tenths of an eV or, in the widest, by over 2 eV, so levels may lie further from one edge or both than is given, and one just inside the true gap may be missed."]}, "run_times": {"this_property": ["Our DFT code, r²SCAN single point (18 atoms, 50 k-points): 6 s on 4 vCPUs (Intel Xeon).", "Our DFT code, HSE06 single point with band energies (18 atoms, 36 k-points, bands at 1 k-point): 31 s on 16 vCPUs (Intel Xeon).", "Our DFT code, r²SCAN single point with band energies (18 atoms, 72 k-points, bands at 4 k-points): 9 s on 4 vCPUs (Intel Xeon).", "Our DFT code, r²SCAN DFPT Γ-point phonons, permittivity and Born charges with their ground state (18 atoms, 50 k-points, 72-point k-mesh for the field's response in a reduced basis): 7.9 min on 16 vCPUs (Intel Xeon).", "pydefect, finite-size charge corrections, 10 runs: 2 to 3 s each on 4 vCPUs, summing to 26 s.", "Its runs, timed or not, include those on the perfect crystal, and the semilocal search for the defect's structures."]}}